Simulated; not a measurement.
{"formula": "LaMoN3", "space_group": "R3c", "property": "lattice thermal conductivity", "of": {"temperature_K": 600}, "method": {"name": "the phonons' Boltzmann equation with three-phonon, four-phonon and isotope scattering, and wave-like tunnelling between branches, on forces from r²SCAN", "program": "The DFT code, phono3py 4.13 and FourPhonon 1.3, with our own scripts for the force constants", "known_error": "In our test of r²SCAN near 300 K on 7 crystals with such strongly damped phonons, it was typically a factor of 1.4 from the measured value, and mostly too low."}, "notes": ["The crystal is taken as perfectly ordered, and any mixing of its elements on one kind of site, as in a solid solution, would usually lower the conductivity, and greatly if their masses differ widely.", "The conductivity is a mean over directions, for the perfect lattice as it is at 0 K, whether or not that survives to this temperature.", "The force constants were fitted to the forces in 142 randomly displaced supercells, with Born charges found by perturbation theory with r²SCAN.", "The strongest bonds set the cubic forces' share, which says little of a loosely held atom.", "The carriers' medians are weighted by the heat that each mode carries, and that of the free path needn't be the product of the other two. These medians follow whichever modes still carry the heat, so more scattering can raise them.", "Branches are counted from the lowest at each wavevector.", "The phonons' mesh has 729 wavevectors, and a listed mode's share of the heat is that of all its equivalent wavevectors together. The modes nearest Γ also stand for the longer waves that the mesh misses, so their shares, and those of the lowest frequencies, depend on the mesh.", "Tunnelling between branches is in the conductivity, and is left out of the shares of the heat and of the medians.", "Wavevectors q are in the reciprocal axes of the conventional cell.", "The remaining notes are on the crystal's structure and ground state.", "The gap in r²SCAN is typically 20 to 30% too narrow, by our tests."], "caution": "Some of these results are doubtful; see the notes after them.", "structure": {"cell": {"a": 5.694, "c": 14.031}, "sites": [["La", "6a", 0, 0, 0], ["Mo", "6a", 0, 0, 0.247], ["N", "18b", 0.1147, 0.335, 0.3561]], "relaxed_in": "r²SCAN", "starting_structure": "a calculated one from the Materials Project"}, "values": {"conductivity_W_per_m_K": 2.9, "conductivity_by_axis_W_per_m_K": {"a": 3.1, "b": 3.1, "c": 2.7}, "isotopically_pure_conductivity_W_per_m_K": 3.0, "conductivity_in_100_nm_grains_W_per_m_K": 2.6, "conductivity_by_axis_within_one_100_nm_grain_W_per_m_K": {"a": 2.8, "b": 2.8, "c": 2.3}, "frequency_below_which_heat_is_carried_in_100_nm_grains_cm-1": {"50%": 79, "90%": 399}, "percent_of_heat_by_the_lowest_three_branches_in_100_nm_grains": 57, "lattice_thermal_diffusivity_mm2_per_s": 1.0, "isochoric_heat_capacity_MJ_per_m3_K": 2.91, "heat_carriers": {"median_free_path_nm": 8.0, "median_speed_km_per_s": 3.0, "median_lifetime_ps": 2.6, "percent_of_heat_capacity_that_carries_half_the_heat": 1.3}, "frequency_below_which_heat_is_carried_cm-1": {"50%": 68, "90%": 379}, "percent_of_heat_by_frequency_cm-1": {"0 to 50": 34, "50 to 100": 30, "100 to 150": 5, "150 to 200": 7, "200 to 250": 4, "250 to 300": 4, "300 to 350": 5, "350 to 400": 3, "400 to 450": 3, "450 to 500": 1, "over 500": 5}, "percent_of_heat_by_branch": {"1": 21, "2": 21, "3": 21, "4": 2, "5": 1, "6": 2, "7 to 30": 32}, "modes_that_carry_the_most_heat": [{"branch": 3, "at": "q = (1/9, 0, 0)", "equivalent_wavevectors": 6, "frequency_cm-1": 48, "speed_km_per_s": 6.1, "lifetime_ps": 8.6, "percent_of_heat": 6.3}, {"branch": 2, "at": "q = (1/9, 0, 0)", "equivalent_wavevectors": 6, "frequency_cm-1": 24, "speed_km_per_s": 3.4, "lifetime_ps": 18, "percent_of_heat": 4.0}, {"branch": 3, "at": "q = (0, 0, 1/3)", "equivalent_wavevectors": 2, "frequency_cm-1": 48, "speed_km_per_s": 5.9, "lifetime_ps": 13, "percent_of_heat": 3.6}, {"branch": 3, "at": "q = (1/9, 0, 1/3)", "equivalent_wavevectors": 6, "frequency_cm-1": 68, "speed_km_per_s": 5.6, "lifetime_ps": 5.7, "percent_of_heat": 3.3}, {"branch": 1, "at": "q = (1/9, 0, 0)", "equivalent_wavevectors": 6, "frequency_cm-1": 23, "speed_km_per_s": 3.7, "lifetime_ps": 10, "percent_of_heat": 2.7}, {"branch": 2, "at": "q = (1/9, 0, 1/3)", "equivalent_wavevectors": 6, "frequency_cm-1": 39, "speed_km_per_s": 3.5, "lifetime_ps": 12, "percent_of_heat": 2.7}, {"branch": 3, "at": "q = (0, 1/9, 1/3)", "equivalent_wavevectors": 6, "frequency_cm-1": 62, "speed_km_per_s": 5.2, "lifetime_ps": 4.4, "percent_of_heat": 2.2}, {"branch": 2, "at": "q = (0, 1/9, 1/3)", "equivalent_wavevectors": 6, "frequency_cm-1": 40, "speed_km_per_s": 3.5, "lifetime_ps": 9.0, "percent_of_heat": 2.0}], "heat_capacity_weighted_anharmonic_linewidth_percent_of_frequency": 5.4, "cubic_forces_at_classical_thermal_displacements_percent_of_harmonic": 20, "four_phonon_percent_of_heat_carrying_phonons_scattering": 11, "tunnelling_percent_of_conductivity": 23}, "ground_state": {"method": "r²SCAN", "program": "dft", "energy_above_hull_meV_per_atom": 0, "magnetic_order": "none"}, "notes_on_the_results": {"notes": ["The conductivity would be 9% higher without four-phonon scattering, and 1% lower in the relaxation-time approximation.", "Our own correction for the longest sound waves, which phono3py's mesh samples poorly, gives 10% of the conductivity.", "The grains' walls are taken to scatter every phonon. The conductivity in grains includes 0.66 W/(m K) of tunnelling, which was calculated again with the walls' scattering added to the modes' widths. The values by axis within one grain include tunnelling.", "Tunnelling isn't calculated again for the mean values without four-phonon scattering and with one isotope of each element, but is held at 0.67 W/(m K).", "By the fitted force constants, the lowest optical mode at Γ is 97 cm⁻¹, with 84% of its kinetic energy on N and 14% on La; and the lowest mode of the waves that double the cell, at q = (0, 1/2, 1), is 75 cm⁻¹, with 66% of its kinetic energy on La and 27% on N. A mode can be low because its atoms are heavy, so these shares needn't show which atom is held most loosely.", "At 600 K its phonons are strongly damped. Heat then also shifts their frequencies, which is left out, and can change the value by a third or more.", "A separate calculation of its harmonic spectrum, by frozen waves, found no imaginary mode at its own wavevectors."]}, "run_times": {"this_property": ["Drawing of randomly displaced supercells: 3 s on 4 vCPUs (Intel Xeon).", "r²SCAN single point, 60 runs: from 9 s (50 atoms, 9 k-points) to 19 s (50 atoms, 12 k-points) on 16 vCPUs (AMD EPYC), summing to 12 min.", "r²SCAN single point, 86 runs: from 15 s (30 atoms, 12 k-points) to 34 s (40 atoms, 12 k-points) on 4 vCPUs (AMD EPYC), summing to 35 min.", "r²SCAN DFPT permittivity and Born charges with their ground state (10 atoms, 5×5×5 k-mesh, further k-points of its own for the field's response): 19 s on 16 vCPUs (AMD EPYC).", "phono3py and FourPhonon, phonon Boltzmann transport with three-phonon scattering and randomly sampled four-phonon processes, after a fit of force constants to given forces (10 atoms, 729 three-phonon q-points): 2.4 min on 16 vCPUs (AMD EPYC).", "Together these used 6.4 vCPU-hours."]}}